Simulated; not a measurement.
{"formula": "CoPdP", "space_group": "P4/nmm", "property": "surface energy and work function", "of": {"face": "(1 0 1)", "termination": "Pd, with Co at 0.36 Å beneath it as cut"}, "method": {"name": "r²SCAN on a slab", "program": "dft", "known_error": "In our r²SCAN tests, work functions were 0.2 eV too low on average and up to 0.7 (37 faces of 16 crystals), and five elements' mean surface energies within 21% of measurement; compounds' are untested."}, "notes": ["The slab has no spin, so any moment that Co would take up at the face is left out.", "The surface stress is rough: in our test on one face of a metal, it went from 0.8 to 1.9 N/m with the mesh and the thickness.", "The slab is bare and stoichiometric. A learned potential (PET-OMat) chose its cut and starting positions, from which r²SCAN relaxed it. A reconstruction may have been missed, and no other thickness was tried."], "structure": {"origin_choice": 2, "cell": {"a": 3.584, "c": 5.801}, "sites": [["Co", "2a", 0.75, 0.25, 0], ["Pd", "2c", 0.25, 0.25, 0.3808], ["P", "2c", 0.25, 0.25, 0.7806]], "relaxed_in": "r²SCAN", "starting_structure": "a calculated one from the Materials Project", "slab": {"atoms": 30, "thickness_A": 15.2, "surface_cell": {"a": 3.58, "b": 6.82, "gamma": 90.0}}}, "values": {"surface_energy_J_per_m2": 1.51, "work_function_eV": 4.71, "tensile_surface_stress_averaged_over_directions_N_per_m": 1.3, "outer_atoms_move_out_from_slab_middle_A": {"Pd": -0.36}}, "ground_state": {"method": "r²SCAN", "program": "dft", "energy_above_hull_meV_per_atom": 0, "magnetic_order": "none"}, "notes_on_the_results": {"notes": ["The cut breaks 24.6 Co–Pd (2.84 Å), 16.4 Pd–P (2.70 Å), 8.2 Co–Co (2.53 Å), 8.2 Co–P (2.20 Å) and 8.2 Pd–Pd (2.89 Å) bonds per nm², for the two new faces together."]}, "run_times": {"this_property": ["The learned potential PET-OMat, first guess at the structure, which DFT may not use (6 atoms): 11 s on 4 vCPUs (AMD EPYC).", "The learned potential PET-OMat, screening and relaxations of candidate slabs, 3 runs (at most 112 atoms): from 40 s (1 face) to 1.8 min (12 faces) on 16 vCPUs, summing to 3.1 min.", "r²SCAN relaxation in a fixed cell, 4 runs (cell with vacuum): from 15 s (18 atoms, 121 k-points, 4 steps) to 2.0 min (48 atoms, 44 k-points, 5 steps) on 16 vCPUs (AMD EPYC), summing to 3.6 min.", "r²SCAN single point, 5 runs: from 13 s (18 atoms, 256 k-points, cell with vacuum) to 2.2 min (48 atoms, 80 k-points, cell with vacuum) on 16 vCPUs, summing to 4.0 min.", "r²SCAN single point, 3 runs (6 atoms): from 19 s (3,072 k-points) to 48 s (2,816 k-points) on 4 vCPUs (AMD EPYC), summing to 98 s.", "Together these used 3.0 vCPU-hours.", "These runs were for 4 cuts of its faces together."]}}